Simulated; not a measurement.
{"formula": "Ag3VSe2S2", "space_group": "Cmm2", "property": "Seebeck coefficient against doping and temperature", "of": {"carriers": "electrons"}, "method": {"name": "Boltzmann equation at a constant relaxation time, on r²SCAN's bands with spin–orbit coupling and without rVV10", "program": "The DFT code and BoltzTraP2 26.3.1", "known_error": "In our tests on 18 doped crystals with gaps under 1 eV in r²SCAN, it missed 76 measured coefficients by 24 μV/K in the median, and nine in ten by under 100."}, "notes": ["BoltzTraP2 interpolated the bands from 254 k-points that symmetry leaves distinct, and misses further points near the edges by about 1 meV.", "Each mass is that of one parabolic band with as many electrons and the same conductivity or Seebeck coefficient. Those are of the electrons alone, and count the undoped crystal's own among them.", "The values without an axis are for grains of all orientations side by side.", "While one sign of carrier conducts, the coefficient depends on how the relaxation time changes with energy, and not on its length. The second set of values has scattering in proportion to the density of states, which in doped crystals missed measurements by more, nearly always falling short, and sometimes had the wrong sign.", "Doping only moves the Fermi level in the static crystal's bands, which is crude at 10²¹ per cm³. Phonon drag and polarons are left out, and whether the crystal can be so doped or so heated isn't calculated.", "The remaining notes are on the crystal's structure and ground state.", "r²SCAN+rVV10 puts Cu's and Ag's filled d levels too high, so such a compound's gap is typically 0.6 to 1.1 eV too narrow, and can close."], "caution": "Some of these results are doubtful; see the notes after them.", "values": {"net_doping_per_cm3": [1e+18, 1e+19, 1e+20, 1e+21], "seebeck_coefficient_microvolt_per_K": {"300 K": [-825, -627, -429, -233], "600 K": [-297, -651, -461, -261], "900 K": [403, 188, -427, -267]}, "seebeck_coefficient_with_scattering_by_density_of_states_microvolt_per_K": {"300 K": [-789, -591, -396, -227], "600 K": [589, -548, -482, -287], "900 K": [458, 465, -218, -291]}, "seebeck_coefficient_by_axis_microvolt_per_K": {"a": {"300 K": [-821, -623, -425, -229], "600 K": [-299, -650, -461, -260], "900 K": [397, 179, -429, -268]}, "b": {"300 K": [-824, -626, -428, -231], "600 K": [-287, -648, -459, -258], "900 K": [410, 201, -424, -265]}, "c": {"300 K": [-831, -633, -435, -238], "600 K": [-308, -654, -464, -263], "900 K": [401, 181, -430, -268]}}, "conductivity_over_relaxation_time_1e18_per_ohm_m_s": {"300 K": [0.0048, 0.048, 0.48, 4.7], "600 K": [0.0067, 0.043, 0.43, 4.2], "900 K": [0.21, 0.15, 0.39, 3.7]}, "conductivity_over_relaxation_time_by_axis_1e18_per_ohm_m_s": {"a": {"300 K": [0.0049, 0.049, 0.48, 4.7], "600 K": [0.0066, 0.042, 0.42, 4.1], "900 K": [0.2, 0.14, 0.39, 3.7]}, "b": {"300 K": [0.0052, 0.052, 0.52, 5.1], "600 K": [0.0072, 0.046, 0.46, 4.5], "900 K": [0.23, 0.16, 0.41, 3.9]}, "c": {"300 K": [0.0044, 0.044, 0.44, 4.4], "600 K": [0.0063, 0.041, 0.4, 4.0], "900 K": [0.19, 0.14, 0.37, 3.5]}}, "undoped_seebeck_coefficient_microvolt_per_K": {"600 K": 567, "900 K": 418}, "undoped_seebeck_coefficient_with_scattering_by_density_of_states_microvolt_per_K": {"600 K": 650, "900 K": 455}, "undoped_seebeck_coefficient_by_axis_microvolt_per_K": {"a": {"600 K": 562, "900 K": 412}, "b": {"600 K": 574, "900 K": 424}, "c": {"600 K": 562, "900 K": 416}}, "undoped_conductivity_over_relaxation_time_1e18_per_ohm_m_s": {"600 K": 0.0096, "900 K": 0.22}, "undoped_conductivity_over_relaxation_time_by_axis_1e18_per_ohm_m_s": {"a": {"600 K": 0.0095, "900 K": 0.21}, "b": {"600 K": 0.01, "900 K": 0.24}, "c": {"600 K": 0.0089, "900 K": 0.2}}, "undoped_carriers_of_each_sign_per_cm3": {"600 K": 2.7e+17, "900 K": 6.6e+18}, "fermi_level_above_the_conduction_band_bottom_eV": {"300 K": [-0.18, -0.12, -0.06, 0.01], "600 K": [-0.41, -0.29, -0.17, -0.05], "900 K": [-0.5, -0.45, -0.29, -0.11]}, "conductivity_mass_in_electron_masses": {"300 K": [5.8, 5.8, 5.9, 6.0], "600 K": [6.6, 6.6, 6.6, 6.7], "900 K": [7.5, 7.5, 7.5, 7.6]}, "seebeck_mass_in_electron_masses": {"300 K": [13, 13, 13, 13], "600 K": [8.4, 8.4, 8.4, 8.0], "900 K": [6.0, 6.0, 5.9, 5.6]}, "highest_power_factor_over_relaxation_time_1e10_W_per_m_K2_s": {"300 K": 26, "600 K": 29, "900 K": 26}, "doping_at_that_power_factor_per_cm3": {"300 K": 1e+21, "600 K": 1e+21, "900 K": 1e+21}, "seebeck_coefficient_at_that_power_factor_microvolt_per_K": {"300 K": -233, "600 K": -261, "900 K": -267}, "gap_of_these_bands_eV": 0.79}, "structure": {"cell": {"a": 8.184, "b": 8.775, "c": 5.996}, "sites": [["Ag", "2a", 0, 0, 0], ["Ag", "4c", 0.25, 0.25, 0.5033], ["V", "2a", 0, 0, 0.4994], ["Se", "4d", 0.2411, 0, 0.7286], ["S", "4e", 0, 0.2061, 0.2837]], "relaxed_in": "r²SCAN+rVV10", "starting_structure": "a calculated one from the Open Quantum Materials Database"}, "ground_state": {"method": "r²SCAN+rVV10", "program": "dft", "energy_above_hull_meV_per_atom": 102, "magnetic_order": "none"}, "notes_on_the_results": {"notes": ["The undoped crystal's own electrons and holes change the coefficient by 10 μV/K or more up to 10¹⁸ per cm³ at 600 K and up to 10²⁰ at 900 K, and the second set's often at heavier doping and lower temperature too. Those values, of which some even have their sign reversed, hang on the gap, and on giving electrons and holes the same relaxation time. r²SCAN usually makes a gap too narrow. HSE06 gives these bands a gap of 1.57 eV.", "The electrons are so heavy that they may hop rather than move in bands, which the calculation assumes.", "The bands have a gap of 0.79 eV, against a gap of 0.80 eV without spin–orbit coupling.", "Within 0.3 eV of their bottom, the conduction bands have minima at Γ (one valley, shared by 2 bands) and at the zone-boundary point k = (0, 0, 0.5) (one valley, 0.01 eV higher). Here k is in the reciprocal axes of the conventional cell. Valleys with a barrier of under 15 meV between them count as one.", "The undoped values hang on the gap, and the coefficient above all on the assumption that electrons and holes have the same relaxation time. At 300 K the gap is too wide for the sums to give them.", "The highest power factor is sought among the dopings of 10¹⁷ to 10²¹ per cm³ that give the coefficient the carriers' own sign, and leave the Fermi level within 0.5 eV of the gap. At 300, 600 and 900 K it is still rising at one of those limits."]}, "run_times": {"this_property": ["r²SCAN single point, 2 runs (8 atoms): 9 s (48 k-points) and 26 s (200 k-points) on 4 vCPUs (AMD EPYC).", "r²SCAN single point with band energies (8 atoms, 108 k-points, bands at 118 k-points): 14 s on 16 vCPUs (AMD EPYC).", "r²SCAN single point with band energies (8 atoms, 108 k-points, bands at 18 k-points): 16 s on 4 vCPUs (AMD EPYC).", "r²SCAN+SOC single point with band energies, 3 runs (8 atoms, 96 k-points): from 20 s (bands at 45 k-points) to 47 s (bands at 217 k-points) on 16 vCPUs (AMD EPYC), summing to 89 s.", "BoltzTraP2, band interpolation and Boltzmann transport (8 atoms, 16 bands, 254 irreducible k-points): 6 s on 4 vCPUs (Intel Xeon).", "BoltzTraP2, band interpolation and search for valleys (8 atoms, 16 bands, 254 irreducible k-points): 3 s on 4 vCPUs (Intel Xeon).", "Together these used 31 vCPU-minutes."]}}